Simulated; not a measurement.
{"material": "amorphous C₇₄H₂₆ at 1.792 g/cm³", "nominal_atomic_percent": {"C": 74.0, "H": 26.0}, "how_its_cells_were_made": "Learned potentials (NEPs) cooled 6 melts of about 123 atoms (starting temperature 4000 K) at 140 to 560 K/ps, at the stated density. Of several coolings of each, the amorphous one of lowest energy was annealed by the learned potential PET-MAD. The amorphous ones were 6 from NEP89. VASP, in r²SCAN+rVV10 without spin, then relaxed each glass's atoms at 0 K. Springs hindered gas molecules from forming while it was hot. The density is an input. So fast a quench leaves far more dangling bonds than a real film has, and the composition may really crystallise or unmix.", "cells": 6, "density": {"method": "It's an input.", "g_per_cm3": 1.79}, "pressure": {"method": "The static pressure at that density, in r²SCAN+rVV10 by our DFT code.", "known_error": "It was within 1.5 GPa of VASP's in 19 films. It depends on the quench, and isn't a prediction of a deposited film's stress.", "gpa": 0.2}, "thermal_conductivity": {"method": "Calculated by the harmonic theory of Allen and Feldman, in r²SCAN+rVV10 without spin, by our plane-wave PAW DFT code. That relaxed each cell's atoms again at its volume, to 0.003 eV/Å, and found its force constants by perturbation theory, at 500 eV and the k-point (¼, ¼, ¼). They were interpolated to 4×4×4 wavevectors. The long-ranged forces of the Born charges are left out in every cell, where the filled and empty levels at that k-point, which may be a defect's, lie within 0.5 eV, and the levels there are smeared by 0.05 eV. A mode's diffusivity sums its couplings to the others by the heat flux, and we gave that sum's delta function a Gaussian's standard deviation of 2.5 meV, which is four spacings of the lower half of the modes. The modes have Bose–Einstein statistics, and the structure is frozen at every temperature. Anharmonicity, the long free paths of sound waves, any electrons' heat and a film's interfaces are left out.", "known_error": "It failed its check, and can read far too low. For 17 films of silicon nitride, silicon and carbon at room temperature, it gave a median 0.7 of the measured value, and 0.4 to 1.0 for eight in ten. It told them apart no better than one constant does. Hydrogenated silicon came out at a third of the measured value, and a bulk diamond-like carbon at under a tenth. Three carbon films read 0.8 to 1.5 at room temperature, and 0.4 to 0.9 at 100 K.", "numerical_tests": "In tests on ten networks' cells, more k-points moved the value at 300 K by 1% or less, and the Born charges' forces by up to 3%. Twice the atoms raised silicon's by 11%. VASP's force constants, with our own sum, agreed within about 1% in one cell.", "cautions": ["Some of these results are doubtful; see the notes after them."], "at_300_k_w_per_m_k": 1.08, "its_standard_error_over_the_cells": 0.04, "by_cell_at_300_k_w_per_m_k": {"1": 1.25, "2": 1.13, "3": 1.1, "4": 0.999, "5": 1.0, "6": 0.997}, "thermal_diffusivity_at_300_k_mm2_per_s": 0.659, "by_temperature_w_per_m_k": {"100 K": 0.343, "150 K": 0.563, "200 K": 0.763, "250 K": 0.935, "300 K": 1.08, "400 K": 1.3, "500 K": 1.44, "600 K": 1.54}, "notes_on_the_results": {"cautions": ["In cells 1 and 6, halving or doubling the Gaussian changes the value at 100 K by 12%."]}}, "minimum_thermal_conductivity": {"method": "Cahill and Pohl's formula, for comparison, with the speeds of sound from Voigt's averages of VASP's r²SCAN+rVV10 elastic constants. For those a learned potential proposed how the ions follow a strain.", "known_error": "For 17 films, the value at 300 K was a median 0.75 of the measured one, and 0.55 to 1.5 for eight in ten. It told them apart no better than one constant does.", "longitudinal_and_transverse_speeds_km_per_s": [9.06, 5.21], "at_300_k_w_per_m_k": 1.7, "at_high_temperature_w_per_m_k": 2.6}, "thermodynamics": {"method": "Our harmonic sums over the same r²SCAN+rVV10 modes of our DFT code, at constant volume.", "known_error": "They weren't checked against measurements. They leave out anharmonicity, expansion, the glass transition and the configurational entropy.", "heat_capacity_j_per_g_k": {"100 K": 0.202, "150 K": 0.369, "200 K": 0.549, "250 K": 0.733, "300 K": 0.914, "400 K": 1.24, "500 K": 1.51, "600 K": 1.72}, "vibrational_entropy_at_300_k_j_per_k_and_mole_of_atoms": 5.9, "zero_point_energy_mev_per_atom": 200.0}, "vibrations": {"method": "Our sums over the same harmonic r²SCAN+rVV10 modes and Allen–Feldman diffusivities of our DFT code, with the cells pooled. A participation ratio is 1 where all atoms share a mode's energy equally.", "known_error": "They weren't checked against measurements. In four cells of various glasses, VASP's wavenumbers agreed within about 5 cm⁻¹ (root mean square). So small a cell describes the lowest band poorly, and overstates a localised mode's participation ratio.", "columns": ["per cent of the modes", "their mean diffusivity in mm²/s", "per cent of the conductivity at 300 K", "their mean participation ratio at Γ"], "by_wavenumber_per_cm": {"0 to 200": [5.4, 1.041, 24.7, 0.32], "200 to 400": [10.5, 0.811, 32.3, 0.39], "400 to 600": [11.9, 0.66, 22.5, 0.43], "600 to 800": [13.4, 0.518, 13.5, 0.4], "800 to 1000": [12.7, 0.297, 4.5, 0.26], "1000 to 1200": [10.0, 0.244, 1.6, 0.26], "1200 to 1400": [14.5, 0.14, 0.7, 0.22], "1400 to 1600": [10.9, 0.078, 0.2, 0.14], "1600 to 1800": [2.0, 0.022, 0.0, 0.06], "1800 to 2000": [0.2, 0.0, 0.0, 0.02], "2800 to 3000": [0.9, 0.0, 0.0, 0.01], "3000 to 3200": [5.7, 0.001, 0.0, 0.01], "3200 to 3400": [2.0, 0.002, 0.0, 0.01]}}, "run_times": ["r²SCAN+rVV10 relaxation, perturbation theory and Allen–Feldman sums in our DFT code, 6 runs (123 atoms): 521 to 607 s each on 16 vCPUs (AMD EPYC)."]}